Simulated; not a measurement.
{"formula": "Pb2AuBr6", "space_group": "P2_1/c", "property": "relaxed structure and formation energy", "method": {"name": "r²SCAN+rVV10", "program": "dft"}, "notes": ["The values with spin–orbit coupling rest on a further run, with no atom moved and the spins started along c. All the others leave it out. In our tests on four compounds of Pb, formation energies lay 0.12 eV per atom below measured enthalpies on average without the coupling, and 0.03 below with it.", "The hull is built from a list of measured and predicted phases of these elements, in the same method. Most of those were relaxed by a learned potential and then loosely by DFT, which in a few left the potential's cell as it was.", "In our tests the cohesive energies of 22 transition metals missed by 0.4 eV per atom on average, and a compound carries its elements' errors in proportion.", "Without spin–orbit coupling, which lowers free atoms of Tl, Pb, Bi and Po, the cohesive energy is too high.", "A label such as Br1 counts that element's sites, in the structure's order.", "The formation energy is relative to fcc Pb, fcc Au and solid Br₂.", "Our list of phases has no other structure of this formula, so none was compared.", "Its gap is called direct or indirect in the zone of the magnetic cell, which is twice as large as the crystal's primitive cell and folds its bands.", "Without a U, the gap in r²SCAN+rVV10 of a compound with moments on an open d shell can be several times too narrow.", "r²SCAN+rVV10 can choose the wrong magnetic order, or give one to a crystal that really has none."], "caution": "Some of these results are doubtful; see the notes after them.", "values": {"formation_energy_eV_per_atom": -0.725, "energy_above_hull_meV_per_atom": 29, "cohesive_energy_eV_per_atom": 2.83, "band_gap_eV": 0.62, "gap_is_direct": false, "least_direct_gap_eV": 0.64, "density_g_per_cm3": 6.72, "volume_Å3_per_atom": 29.94, "magnetic_order": "antiferromagnetic", "kind_of_order_is_decided_in_this_method": false, "net_moment_μB_per_formula_unit": 0.0, "formation_energy_with_spin_orbit_eV_per_atom": -0.658, "band_gap_with_spin_orbit_eV": 0.61, "dimensions_of_bonding": 3, "is_polar": false, "nearest_neighbours_Å": {"Au–Br": 2.56, "Pb–Br": 2.91}, "neighbours": {"Pb": "8 Br at 2.91 to 3.54 Å [1 more Br at 4.02 Å]", "Au": "6 Br (2 at 2.56, 2 at 2.63 and 2 at 3.17 Å) [AuBr₄ square]", "Br1": "1 Au at 2.56 Å and 2 Pb at 3.02 and 3.26 Å", "Br2": "3 Pb (1 at 2.91, 1 at 3.04 and 1 at 3.50 Å) and 1 Au at 3.17 Å", "Br3": "1 Au at 2.63 Å and 3 Pb (1 at 3.18, 1 at 3.21 and 1 at 3.54 Å)"}, "shortest_distances_of_other_pairs_Å": {"Pb–Au": 4.0}, "lowest_mixture_of_other_formulas": [{"formula": "PbBr2", "space_group": "Pnma", "share_of_atoms": 0.667, "formation_energy_eV_per_atom": -1.055, "structure_is_from": "the Materials Project"}, {"formula": "AuBr3", "space_group": "P2_1/c", "share_of_atoms": 0.296, "formation_energy_eV_per_atom": -0.172, "structure_is_from": "the Materials Project"}, {"formula": "Au", "share_of_atoms": 0.037}], "energy_above_that_mixture_meV_per_atom": 29}, "structure": {"cell": {"a": 6.572, "b": 8.526, "c": 11.635, "beta": 124.27}, "sites": [["Pb", "4e", 0.2654, 0.1054, 0.7225], ["Au", "2a", 0, 0, 0], ["Br", "4e", 0.1257, 0.0365, 0.2501], ["Br", "4e", 0.2255, 0.6582, 0.0521], ["Br", "4e", 0.3884, 0.1599, 0.0575]], "relaxed_in": "r²SCAN+rVV10", "before_relaxation": {"source": "a calculated one from the Alexandria database", "space_group": "P2_1/c", "cell": {"a": 7.344, "b": 7.89, "c": 12.226, "beta": 116.45}, "sites": [["Pb", "4e", 0.3452, 0.1198, 0.7822], ["Au", "2a", 0, 0, 0], ["Br", "4e", 0.0444, 0.0689, 0.216], ["Br", "4e", 0.3074, 0.6465, 0.0995], ["Br", "4e", 0.3449, 0.1593, 0.0493]]}}, "notes_on_the_results": {"notes": ["DFT reaches this structure both by itself and after a learned potential has taken the relaxation's first steps. No distortion of lower symmetry was looked for, except any that an order of spins or orbitals brings, so the crystal may be unstable against one.", "The crystal's relaxation moved far from the starting structure.", "Through its 8 Br, Pb shares a face with 1 Au, edges with 4 Pb and 2 Au, and corners with 6 Pb and 1 Au. Through its 6 Br, Au shares faces with 2 Pb, edges with 4 Pb, and corners with 2 Pb.", "The magnetic order is undecided, since the lowest states are too close to rank with confidence.", "The gap depends on the order: in r²SCAN+rVV10 and on the same k-points, another state, with a net moment of 1.0 μB per formula unit, has a gap that is 0.06 eV narrower.", "Spin–orbit coupling changes the gap by at most a third, and on average narrows the direct gaps by under a third of the least one, so the bands are taken not to be inverted by it. Its band edges weren't searched for again with spin–orbit coupling, so its gap with that may be too wide."], "on_the_method": {"known_error": "On compounds with a large volume per atom in our tests, it missed measured formation enthalpies by 0.06 eV per atom and volumes by 1.7% on average. Its competing phases and elements may have used any of our builds. Put on one zero, their energies agreed within 0.13 meV per atom in nine of ten, but about one magnetic run in fifty ended in another state."}}, "run_times": {"relaxation_and_ground_state": ["The learned potential PET-MAD, first guess at the structure, which DFT may not use (18 atoms): 13 s on 4 vCPUs (AMD EPYC).", "r²SCAN+rVV10 single point, 19 runs (spin-polarised): from 5 s (18 atoms, 36 k-points, light settings) to 59 s (36 atoms, 20 k-points, light settings) on 16 vCPUs, summing to 7.0 min.", "r²SCAN+rVV10 single point (18 atoms, 24 k-points, light settings): 17 s on 4 vCPUs (Intel Xeon).", "r²SCAN+rVV10 relaxation, 7 runs (spin-polarised): from 13 s (18 atoms, 36 k-points, 2 steps) to 81 s (18 atoms, 36 k-points, 12 steps) on 16 vCPUs, summing to 3.5 min.", "r²SCAN+rVV10 single point with band energies, 3 runs (36 atoms, spin-polarised): from 43 s (12 k-points, bands at 12 k-points) to 3.8 min (40 k-points, bands at 111 k-points) on 16 vCPUs, summing to 5.5 min.", "r²SCAN+rVV10+SOC single point with band energies (36 atoms, 12 k-points, bands at 12 k-points): 2.4 min on 16 vCPUs (Intel Xeon).", "Together these used 5.0 vCPU-hours."]}}